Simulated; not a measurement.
{"formula": "La3Ni2B2N3", "space_group": "I4/mmm", "property": "electric field gradients and quadrupole couplings", "method": {"name": "r²SCAN", "program": "our DFT code", "known_error": "In our tests on 74 crystals, 83 quadrupole couplings of various elements lay typically 10% from the measured ones, and within 25% four times in five, though small ones can be far off."}, "notes": ["The gradients are for atoms at rest. Vzz is the tensor's principal value of largest size. A coupling is the size of eQVzz/h, for the isotope's tabulated quadrupole moment Q (Stone, IAEA, INDC(NDS)-0833, 2021). A site's number counts its element's sites in the structure's order.", "The gradient at Ni is less sure than the known error says. In our repeats of gradients over 0.3 × 10²¹ V/m² that passed our other checks, our DFT code's and VASP's sizes differed by over a quarter at 17 of 48 sites of Ni and 12 of 44 of Ir, against 4% of all others."], "structure": {"cell": {"a": 3.761, "c": 19.882}, "sites": [["La", "2a", 0, 0, 0], ["La", "4e", 0, 0, 0.3691], ["Ni", "4d", 0, 0.5, 0.25], ["B", "4e", 0, 0, 0.2006], ["N", "2b", 0, 0, 0.5], ["N", "4e", 0, 0, 0.1279]], "relaxed_in": "r²SCAN", "starting_structure": "a measured one from the Crystallography Open Database"}, "values": {"sites": {"La1": {"Vzz_1e21_V_per_m2": 1.01, "asymmetry": 0.0, "isotope": "139La", "quadrupole_coupling_size_MHz": 5.02, "highest_NQR_line_MHz": 1.08}, "La2": {"Vzz_1e21_V_per_m2": -0.16, "asymmetry": 0.0, "isotope": "139La", "quadrupole_coupling_size_MHz": 0.801, "highest_NQR_line_MHz": 0.172}, "Ni": {"Vzz_1e21_V_per_m2": 5.76, "asymmetry": 0.0, "isotope": "61Ni", "quadrupole_coupling_size_MHz": 22.6, "highest_NQR_line_MHz": 11.3}, "B": {"Vzz_1e21_V_per_m2": -1.5, "asymmetry": 0.0, "Vzz_axis": "along c (towards a neighbouring N)", "isotope": "11B", "quadrupole_coupling_size_MHz": 1.47, "highest_NQR_line_MHz": 0.734}, "N1": {"Vzz_1e21_V_per_m2": 0.39, "asymmetry": 0.0, "isotope": "14N", "quadrupole_coupling_size_MHz": 0.191, "highest_NQR_line_MHz": 0.144}, "N2": {"Vzz_1e21_V_per_m2": -1.0, "asymmetry": 0.0, "isotope": "14N", "quadrupole_coupling_size_MHz": 0.493, "highest_NQR_line_MHz": 0.369}}}, "ground_state": {"method": "r²SCAN", "program": "our DFT code", "energy_above_hull_meV_per_atom": 14, "magnetic_order": "none"}, "notes_on_the_results": {"notes": ["By Löwdin's projections, B's p orbital along the axis of Vzz holds 0.89 electrons, and the two across it 0.84 each on average. These counts move charge from anions to cations, so they compare only between sites with like neighbours, and to about 0.03 electron. So small an imbalance says little about the gradient.", "At La1, La2, Ni, N1 and N2, a coarser mesh of k-points may change the gradient by up to a quarter, or by 0.04 × 10²¹ V/m² where it is small."]}, "run_times": {"this_property": ["Our DFT code, r²SCAN single point with electric field gradients, 2 runs (10 atoms): 7 s (1,600 k-points) and 10 s (3,125 k-points) on 16 vCPUs (AMD EPYC).", "Our DFT code, r²SCAN single point (10 atoms, 675 k-points): 11 s on 4 vCPUs (AMD EPYC).", "Together these used 5.3 vCPU-minutes."]}}